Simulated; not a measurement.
{"material": "amorphous Sb₂₆Ge₈S₆₆", "family": "infrared chalcogenide glasses", "design": {"base": "S", "second": "Ge", "second_percent": 8, "third": "Sb", "third_percent": 26, "fourth": null, "fourth_percent": 0}, "nominal_atomic_percent": {"Ge": 8.0, "S": 66.0, "Sb": 26.0}, "method": "One cell of this glass, which learned potentials quenched from the melt and DFT then relaxed. One cell's values scatter about the glass's. The melts were cooled under a load, which was chosen to bring six trial glasses near their measured densities. So fast a quench leaves more disorder than a real glass has, and the composition may really crystallise or unmix. The cells were relaxed in r²SCAN+rVV10 at one k-point, without spin, first by VASP and then more tightly by our DFT code, which moved this cell's atoms by up to 1.26 Å. The density, the neighbours, the spectrum and HSE06's levels are our DFT code's, of the cells as it left them. The moduli, the formation energy and any dielectric constant are VASP's, of the cells as VASP had left them. A cell counts as relaxed if no force is over 0.15 eV/Å. A learned potential proposes how the ions follow a strain or a field, and directions in which it slides are pinned. That can leave one cell's modulus a fifth too high. The moduli are Voigt's averages, an upper bound. Neighbours are counted within 0.4 Å of the sum of their covalent radii but not across four-membered rings, and their means are over the atoms. The mean bond length averages each kind of bond's median. The formation energy is from the elements' crystals and molecules, whose runs had their own cutoff and k-meshes, with no correction. The electrons' responses are plain r²SCAN's. The spectrum is our DFT code's, of independent electrons on a 2×2×2 mesh, with the empty bands raised by HSE06's shift. Tauc's line is fitted where α is 100,000 to 400,000 per cm. The index is at 1550 nm, from that spectrum alone. The index leaves out the defects' absorption, below the Tauc gap or under 0.25 eV in r²SCAN. From that cut up to the foot of the range of Tauc's fit, or to 0.2 eV above the cut if that is higher, ε₂ is capped by a curve of Tauc's form, (1 − cut/E)², which is scaled to meet the spectrum there, so that ε₂ falls to zero with no step. That shape is a choice. The cut, and the share of ε₂ that the cap keeps, are the whole glass's. A nearly gapless cell's index can be a fifth from the others'.", "check_against_measurements": {"summary": "Against measurements on chalcogenide films and glasses, this method's mean error, and its root-mean-square error in a change, were: density 3% low and 4% (32 cases, and 1 with no value); Young's modulus 14% low and 20% (32 cases); index 7% high and 11% (18 cases); dielectric constant κ 4% high and 24% (8 cases, and 2 with no value); Tauc gap 22% low and 29% (27 cases). Over amorphous materials of all sorts, they were 1% high and 2% for 50 bond lengths, and 1% high and 13% for 53 coordination numbers. Between like materials the Tauc gap did no better than predicting no change. There were too few cases to judge dielectric constant κ. No formation energy or thermal conductivity was compared. The check didn't have the cap on the spectrum, or our DFT code's relaxation, spectra and levels, so the errors with those are untested.", "properties": {"density": {"bar": "met", "least_change_taken_as_resolved": "10%"}, "Young's modulus": {"bar": "missed, with an error in a change of 20%, against a bar of 13% and 44% for predicting no change", "least_change_taken_as_resolved": "22%"}, "refractive index": {"bar": "missed, with an error in a change of 11%, against a bar of 3.5% and 22% for predicting no change", "least_change_taken_as_resolved": "13%"}, "mean bond length": {"bar": "missed, with an error in a change of 2.7% among films, against a bar of 2% and 22% for predicting no change", "least_change_taken_as_resolved": "4%"}, "mean coordination number": {"bar": "missed, with an error in a change of 13% (15% among films), against a bar of 10% and 69% for predicting no change", "least_change_taken_as_resolved": "17%"}}, "failed": {"Tauc gap, between like materials": "an error in a change of 29%, against a bar of 9% and 24% for predicting no change"}}, "atoms_in_the_cell": {"Ge": 8, "S": 66, "Sb": 26}, "density_g_per_cm3": 3.491, "youngs_modulus_gpa": null, "mean_coordination": 2.48, "mean_bond_length_angstrom": 2.389, "formation_energy_ev_per_atom": -0.202, "static_dielectric_constant": 12.659, "refractive_index": 2.453, "tauc_gap_ev": 2.199, "bulk_modulus_gpa": null, "shear_modulus_gpa": null, "electronic_dielectric_constant": 6.653, "hse06_gap_between_levels_at_gamma_ev": 1.203, "failures": [], "structure_from_the_learned_potential": {"cubic_cell_side_angstrom": 14.058, "positions_angstrom": {"Ge": [[3.446, 1.079, 13.241], [13.485, 7.313, 0.46], [10.053, 1.488, 1.772], [10.727, 8.351, 5.461], [8.481, 9.724, 9.967], [1.626, 10.809, 7.896], [3.833, 8.194, 7.811], [0.965, 2.596, 7.552]], "S": [[0.14, 7.234, 12.425], [11.092, 5.021, 9.941], [0.714, 2.24, 3.697], [6.285, 13.171, 7.423], [8.297, 2.74, 1.274], [2.917, 2.113, 6.635], [12.342, 5.607, 1.297], [9.549, 2.906, 6.615], [1.09, 9.685, 2.39], [2.811, 4.782, 3.941], [6.944, 1.425, 10.231], [1.643, 1.079, 0.472], [3.764, 10.405, 8.258], [12.352, 9.225, 0.198], [1.815, 4.845, 0.614], [1.956, 10.638, 0.798], [5.984, 7.796, 7.945], [2.771, 7.582, 5.985], [5.91, 5.526, 1.818], [11.392, 7.915, 3.359], [0.631, 4.73, 7.027], [1.105, 7.69, 2.008], [8.743, 7.55, 9.497], [7.908, 4.603, 11.933], [3.947, 6.471, 12.711], [13.381, 12.697, 9.408], [8.526, 8.407, 5.574], [1.313, 12.791, 8.874], [13.025, 13.152, 3.747], [5.119, 0.724, 0.599], [6.941, 8.194, 13.515], [13.305, 1.342, 6.828], [9.019, 5.146, 4.027], [5.848, 5.805, 5.298], [3.807, 2.985, 12.12], [13.498, 3.579, 12.448], [0.319, 9.154, 8.585], [8.378, 11.573, 4.937], [10.774, 0.232, 10.945], [10.443, 6.863, 12.801], [10.256, 2.001, 8.322], [5.86, 0.425, 4.097], [7.505, 2.672, 6.653], [9.72, 0.038, 8.029], [11.497, 1.348, 0.105], [13.499, 13.021, 12.701], [4.794, 10.927, 4.505], [5.095, 11.341, 13.981], [5.413, 4.414, 9.331], [9.889, 10.154, 11.565], [3.475, 8.429, 12.435], [11.798, 10.11, 6.196], [3.203, 13.753, 11.545], [13.389, 11.669, 11.191], [8.11, 13.687, 13.179], [9.233, 10.297, 1.43], [11.167, 6.452, 6.514], [2.776, 13.35, 3.077], [9.069, 10.958, 8.205], [1.145, 10.877, 5.726], [11.168, 2.447, 3.427], [1.084, 2.294, 9.766], [6.53, 8.914, 2.981], [3.093, 6.963, 9.5], [6.423, 10.241, 10.676], [9.616, 13.54, 2.63]], "Sb": [[8.519, 13.54, 10.339], [0.694, 0.241, 5.094], [7.344, 10.574, 12.969], [4.093, 9.275, 0.618], [11.577, 10.118, 2.326], [6.806, 4.151, 3.668], [13.939, 8.803, 6.179], [4.37, 6.652, 3.488], [7.711, 0.213, 5.763], [10.973, 13.242, 13.129], [4.09, 13.197, 5.189], [11.009, 7.488, 10.51], [6.992, 10.799, 6.842], [2.839, 1.713, 2.562], [8.672, 6.057, 6.308], [10.442, 4.492, 12.236], [6.727, 11.365, 3.012], [3.033, 4.885, 6.412], [8.28, 7.978, 1.515], [3.479, 1.673, 10.015], [1.472, 5.131, 12.253], [6.989, 1.783, 13.319], [13.748, 3.587, 0.797], [11.048, 0.248, 4.547], [5.446, 6.711, 10.264], [7.755, 3.712, 9.673]]}}, "structure_relaxed_by_dft": {"cubic_cell_side_angstrom": 14.076, "positions_angstrom": {"Ge": [[3.586, 1.113, 13.073], [13.481, 7.23, 0.367], [9.988, 1.403, 2.018], [10.741, 8.521, 5.357], [8.478, 9.626, 9.964], [1.544, 10.882, 7.891], [3.834, 8.28, 7.974], [0.895, 2.687, 7.489]], "S": [[0.097, 7.198, 12.33], [11.533, 5.092, 9.463], [0.76, 2.684, 3.379], [6.344, 13.157, 7.399], [7.982, 2.307, 1.854], [2.588, 1.72, 6.382], [12.269, 5.541, 1.216], [9.475, 3.017, 6.816], [1.079, 9.547, 2.378], [2.975, 4.953, 3.936], [6.881, 1.263, 10.604], [1.851, 0.948, 0.38], [3.662, 10.462, 8.428], [12.263, 9.072, 0.054], [1.594, 4.644, 0.484], [2.018, 10.664, 0.902], [5.984, 7.906, 8.144], [2.811, 7.653, 6.089], [6.023, 5.686, 1.928], [11.373, 7.954, 3.276], [0.638, 4.79, 6.872], [1.127, 7.577, 1.842], [8.734, 7.452, 9.523], [7.263, 4.044, 12.815], [3.803, 6.478, 12.812], [13.298, 12.665, 9.535], [8.527, 8.453, 5.492], [1.142, 12.878, 8.817], [13.314, 13.305, 3.721], [5.267, 0.962, 0.431], [7.119, 8.21, 13.488], [13.292, 1.421, 6.629], [9.042, 5.11, 4.186], [5.888, 6.123, 5.427], [3.836, 2.992, 11.91], [13.284, 3.508, 12.212], [0.17, 9.23, 8.403], [8.481, 11.672, 4.959], [10.694, 0.127, 11.067], [10.378, 6.252, 12.524], [10.274, 2.027, 8.461], [5.762, 0.505, 4.264], [7.445, 2.702, 6.947], [9.702, 0.079, 8.091], [10.9, 1.503, 0.006], [13.571, 13.287, 12.792], [4.87, 11.024, 4.486], [5.234, 11.298, 14.036], [5.565, 4.451, 9.41], [9.697, 10.127, 11.731], [3.481, 8.475, 12.397], [11.821, 10.37, 5.886], [3.279, 13.769, 11.408], [13.462, 11.782, 11.389], [7.986, 12.927, 13.138], [9.257, 10.331, 1.366], [11.26, 6.734, 6.563], [2.561, 13.734, 3.486], [9.16, 10.855, 8.232], [1.334, 10.984, 5.671], [11.173, 2.311, 3.645], [1.076, 2.348, 9.661], [6.548, 9.06, 2.909], [3.063, 6.878, 9.517], [6.427, 10.249, 10.633], [9.908, 13.353, 2.679]], "Sb": [[8.518, 13.379, 10.346], [0.759, 0.793, 4.81], [7.355, 10.578, 12.872], [4.071, 9.249, 0.593], [11.637, 10.107, 2.167], [6.736, 4.326, 3.899], [13.941, 9.035, 5.949], [4.491, 6.883, 3.5], [7.739, 0.405, 5.842], [11.09, 13.221, 13.257], [4.288, 13.15, 5.548], [11.074, 7.32, 10.45], [7.15, 10.696, 6.775], [2.94, 1.94, 2.358], [8.802, 6.159, 6.431], [10.925, 4.051, 11.598], [6.847, 11.514, 3.025], [3.081, 5.152, 6.381], [8.328, 8.025, 1.57], [3.471, 1.645, 9.876], [1.561, 5.227, 12.158], [7.457, 1.68, 13.506], [13.469, 3.484, 0.615], [11.203, 0.052, 4.659], [5.384, 6.715, 10.409], [7.661, 3.605, 10.401]]}}, "structure_as_vasp_had_left_it": {"cubic_cell_side_angstrom": 14.028, "positions_angstrom": {"Ge": [[3.755, 1.356, 13.15], [13.476, 7.498, 0.502], [10.187, 1.641, 1.937], [10.599, 8.449, 5.404], [8.41, 9.575, 9.939], [1.555, 10.765, 7.918], [3.799, 8.113, 7.771], [0.822, 2.478, 7.492]], "S": [[0.161, 7.497, 12.419], [11.137, 4.896, 9.788], [0.684, 2.375, 3.461], [6.306, 13.019, 7.446], [8.682, 3.139, 1.269], [2.543, 1.542, 6.409], [12.389, 5.746, 1.39], [9.51, 2.889, 6.73], [1.094, 9.97, 2.298], [2.726, 4.824, 3.744], [6.825, 1.202, 10.537], [2.009, 1.118, 0.49], [3.705, 10.301, 8.254], [12.2, 9.306, 0.161], [1.804, 4.938, 0.48], [2.005, 10.826, 0.654], [5.96, 7.747, 7.924], [2.741, 7.473, 5.908], [6.024, 5.479, 1.752], [11.182, 8.028, 3.269], [0.47, 4.548, 6.761], [1.092, 7.956, 2.038], [8.621, 7.375, 9.578], [7.354, 4.196, 12.296], [3.873, 6.622, 12.679], [13.314, 12.629, 9.472], [8.379, 8.336, 5.498], [1.287, 12.711, 8.982], [13.059, 13.092, 3.674], [5.518, 1.462, 0.485], [6.965, 8.198, 13.381], [13.191, 1.094, 6.73], [9.069, 5.101, 4.085], [5.799, 5.659, 5.24], [3.785, 3.165, 11.849], [13.307, 3.757, 12.34], [0.196, 9.095, 8.439], [8.447, 11.53, 4.909], [10.577, 0.381, 11.208], [10.407, 6.491, 12.764], [10.327, 1.898, 8.363], [5.695, 0.345, 4.295], [7.478, 2.601, 6.889], [9.718, 13.996, 8.06], [11.704, 1.281, 0.357], [13.523, 12.977, 12.733], [4.828, 10.813, 4.59], [5.235, 11.352, 14.002], [5.45, 4.332, 9.106], [9.635, 10.091, 11.712], [3.575, 8.594, 12.192], [11.694, 10.268, 6.012], [3.438, 13.845, 11.579], [13.263, 11.594, 11.235], [7.921, 12.942, 13.041], [9.035, 10.33, 1.297], [11.128, 6.616, 6.544], [2.478, 13.388, 3.543], [9.154, 10.731, 8.194], [1.182, 10.963, 5.724], [11.26, 2.385, 3.73], [1.033, 2.299, 9.688], [6.435, 8.908, 2.882], [3.027, 6.791, 9.378], [6.376, 10.278, 10.558], [9.476, 13.677, 2.66]], "Sb": [[8.537, 13.297, 10.415], [0.654, 0.463, 4.871], [7.299, 10.584, 12.819], [4.0, 9.308, 0.492], [11.37, 10.236, 2.254], [6.902, 4.053, 3.589], [13.81, 8.949, 5.992], [4.466, 6.609, 3.369], [7.709, 0.241, 5.855], [11.096, 13.189, 13.274], [4.232, 12.954, 5.628], [10.942, 7.259, 10.517], [7.121, 10.552, 6.767], [2.962, 1.748, 2.672], [8.673, 6.005, 6.358], [10.828, 4.157, 12.124], [6.722, 11.372, 3.034], [2.898, 4.93, 6.204], [8.214, 7.956, 1.476], [3.46, 1.673, 9.907], [1.562, 5.483, 12.13], [7.611, 1.925, 13.216], [13.687, 3.753, 0.758], [11.013, 0.085, 4.609], [5.379, 6.569, 10.188], [7.625, 3.485, 9.905]]}}, "notes_on_the_results": {"why_null": "Values of youngs_modulus_gpa, bulk_modulus_gpa and shear_modulus_gpa that aren't known to be sound are left out."}, "run_times": ["melt and quench on a learned NEP in LAMMPS, and an anneal on PET-MAD-S 1.6, 6 runs (100 atoms): 1,486 to 1,521 s each on 4 vCPUs (AMD EPYC).", "r²SCAN+rVV10 relaxation in our DFT code, 6 runs (100 atoms): 33 to 125 s each on 8 vCPUs (AMD EPYC, Intel Xeon).", "r²SCAN optical spectrum and HSE06 levels in our DFT code, 6 runs (100 atoms): 70 to 110 s each on 16 vCPUs (AMD EPYC, Intel Xeon)."]}